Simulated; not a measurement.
{"series": "on amorphous SiO₂ with 4.1 OH per nm²: first a precursor of Si binds at O–H and loses NMe₂ as HNMe₂; and in this step H₂O replaces the grafted group's NMe₂ with OH, releasing HNMe₂", "what_changes": "the rest of the precursor", "about": "These values are gathered from the members' own records, and the series may have further members that aren't given here. A pair of members is compared in the methods that have both. The methods disagree on it if two put it in opposite orders, each by more than any stated margin, and it's otherwise too close to tell if one is within that margin. Signs are counted likewise. A percentage is null where the mean size is within the margin. Agreement between methods doesn't show that they're right.", "quantities": [{"quantity": "the adsorption energy, in eV", "methods_and_checks": ["Plane-wave PAW DFT on slabs in VASP 6.6.1, with no zero-point terms. A learned potential proposed the structures, r²SCAN+rVV10 converged them, and any other method is a single point on those. This sort of step missed our check against measurements. Against 4 measured apparent activation energies, of silanes with silica's OH and of water with Al–CH₃, with zero-point terms added, r²SCAN+rVV10 was off by 0.27 eV on average (31% of their mean size), and too low in 2. On the same structures the error was 0.26 eV (30%) in HSE06-D3(BJ), 0.28 eV (33%) in rev-vdW-DF2, 0.48 eV (56%) in RPBE. Of 5 differences over 0.3 eV between those cases, r²SCAN+rVV10 had the right sign in 3, and was off by 0.45 eV (55%) on average. One reference was measured in supercritical CO₂, and one is our slope through two measured rates. No barrier of a metal precursor, or on a nitride, was checked. As a rough test of energies, one molecule's ligand exchanges in r²SCAN+rVV10 released this share of a whole cycle's measured heat, which includes the film's condensation: 72% for Al₂O₃. These checks, and any counts of repeated searches, are from calculations in our DFT code, another code. On our DFT code's structures for 81 cases, VASP's barriers and energies differed from that code's by a mean 0.016 eV in r²SCAN+rVV10 (1.4% of their mean size), by 0.009 eV or less in HSE06-D3(BJ) and RPBE (under 1%), and by 0.031 eV in rev-vdW-DF2 (3%). In the 38 quickest of 64 cases that were repeated whole, r²SCAN+rVV10's values differed by a median 0.013 eV (1%). But three of those searches ended with another path or site, and had values up to fourfold, or 1.5 eV, apart. RPBE has no dispersion term, so can put a state that dispersion binds, as it does a large adsorbed molecule, far too high. The methods' agreement is therefore also counted without it. A value “on a cluster” is a hybrid's on the slab, corrected to the named method on a cluster that is cut from it, and so isn't independent of that hybrid's."], "members": [{"member": "Si(NMe₂)₄", "note": "Its own record lists a doubt. Its path starts with one bond already parted, for which no saddle was located. It lies at whichever site of one amorphous patch its own search chose, so a difference from another member can be that of their sites.", "r²SCAN+rVV10": -0.58, "CCSD(T) on a cluster": -0.5, "HSE06-D3(BJ)": -0.53, "rev-vdW-DF2": -0.54, "RPBE": -0.11, "ωB97M-V on a cluster": -0.5}, {"member": "SiH₂(NMe₂)₂", "note": "It lies at whichever site of one amorphous patch its own search chose, so a difference from another member can be that of their sites.", "r²SCAN+rVV10": -0.56, "CCSD(T) on a cluster": -0.51, "HSE06-D3(BJ)": -0.55, "rev-vdW-DF2": -0.5, "RPBE": -0.16, "ωB97M-V on a cluster": -0.53}, {"member": "SiMe(NMe₂)₃", "note": "Its own record lists a doubt. Its path starts with one bond already parted, for which no saddle was located. It lies at whichever site of one amorphous patch its own search chose, so a difference from another member can be that of their sites.", "r²SCAN+rVV10": -0.58, "CCSD(T) on a cluster": -0.53, "HSE06-D3(BJ)": -0.57, "rev-vdW-DF2": -0.53, "RPBE": -0.35, "ωB97M-V on a cluster": -0.56}], "agreement": {"margin": 0.03, "all methods but CCSD(T) on a cluster and RPBE and ωB97M-V on a cluster": {"on_each_member's_sign": {"agree": 3, "disagree": 0}, "on_each_pair's_order": {"agree": 0, "disagree": 0, "too_close_to_tell": 3}}, "all methods": {"on_each_member's_sign": {"agree": 3, "disagree": 0}, "on_each_pair's_order": {"agree": 0, "disagree": 1, "too_close_to_tell": 2}}, "HSE06-D3(BJ) against r²SCAN+rVV10": {"on_each_member's_sign": {"agree": 3, "disagree": 0}, "on_each_pair's_order": {"agree": 0, "disagree": 0, "too_close_to_tell": 3}, "mean_difference": 0.0233, "mean_absolute_difference_as_percent_of_the_mean_size": 4.1, "mean_absolute_difference_in_changes_between_members_as_percent_of_their_mean_size": null}, "rev-vdW-DF2 against r²SCAN+rVV10": {"on_each_member's_sign": {"agree": 3, "disagree": 0}, "on_each_pair's_order": {"agree": 0, "disagree": 0, "too_close_to_tell": 3}, "mean_difference": 0.05, "mean_absolute_difference_as_percent_of_the_mean_size": 8.7, "mean_absolute_difference_in_changes_between_members_as_percent_of_their_mean_size": null}, "CCSD(T) on a cluster against r²SCAN+rVV10": {"on_each_member's_sign": {"agree": 3, "disagree": 0}, "on_each_pair's_order": {"agree": 0, "disagree": 0, "too_close_to_tell": 3}, "mean_difference": 0.06, "mean_absolute_difference_as_percent_of_the_mean_size": 10.5, "mean_absolute_difference_in_changes_between_members_as_percent_of_their_mean_size": null}, "RPBE against r²SCAN+rVV10": {"on_each_member's_sign": {"agree": 3, "disagree": 0}, "on_each_pair's_order": {"agree": 0, "disagree": 0, "too_close_to_tell": 3}, "mean_difference": 0.367, "mean_absolute_difference_as_percent_of_the_mean_size": 64.0, "mean_absolute_difference_in_changes_between_members_as_percent_of_their_mean_size": null}, "ωB97M-V on a cluster against r²SCAN+rVV10": {"on_each_member's_sign": {"agree": 3, "disagree": 0}, "on_each_pair's_order": {"agree": 0, "disagree": 0, "too_close_to_tell": 3}, "mean_difference": 0.0433, "mean_absolute_difference_as_percent_of_the_mean_size": 7.6, "mean_absolute_difference_in_changes_between_members_as_percent_of_their_mean_size": null}}}, {"quantity": "the reaction energy, in eV", "methods_and_checks": ["Plane-wave PAW DFT on slabs in VASP 6.6.1, with no zero-point terms. A learned potential proposed the structures, r²SCAN+rVV10 converged them, and any other method is a single point on those. This sort of step missed our check against measurements. Against 4 measured apparent activation energies, of silanes with silica's OH and of water with Al–CH₃, with zero-point terms added, r²SCAN+rVV10 was off by 0.27 eV on average (31% of their mean size), and too low in 2. On the same structures the error was 0.26 eV (30%) in HSE06-D3(BJ), 0.28 eV (33%) in rev-vdW-DF2, 0.48 eV (56%) in RPBE. Of 5 differences over 0.3 eV between those cases, r²SCAN+rVV10 had the right sign in 3, and was off by 0.45 eV (55%) on average. One reference was measured in supercritical CO₂, and one is our slope through two measured rates. No barrier of a metal precursor, or on a nitride, was checked. As a rough test of energies, one molecule's ligand exchanges in r²SCAN+rVV10 released this share of a whole cycle's measured heat, which includes the film's condensation: 72% for Al₂O₃. These checks, and any counts of repeated searches, are from calculations in our DFT code, another code. On our DFT code's structures for 81 cases, VASP's barriers and energies differed from that code's by a mean 0.016 eV in r²SCAN+rVV10 (1.4% of their mean size), by 0.009 eV or less in HSE06-D3(BJ) and RPBE (under 1%), and by 0.031 eV in rev-vdW-DF2 (3%). In the 38 quickest of 64 cases that were repeated whole, r²SCAN+rVV10's values differed by a median 0.013 eV (1%). But three of those searches ended with another path or site, and had values up to fourfold, or 1.5 eV, apart. RPBE has no dispersion term, so can put a state that dispersion binds, as it does a large adsorbed molecule, far too high. The methods' agreement is therefore also counted without it. A value “on a cluster” is a hybrid's on the slab, corrected to the named method on a cluster that is cut from it, and so isn't independent of that hybrid's."], "members": [{"member": "Si(NMe₂)₄", "note": "Its own record lists a doubt. It lies at whichever site of one amorphous patch its own search chose, so a difference from another member can be that of their sites.", "r²SCAN+rVV10": -0.48, "HSE06-D3(BJ)": -0.41, "rev-vdW-DF2": -0.4, "RPBE": -0.82}, {"member": "SiH₂(NMe₂)₂", "note": "It lies at whichever site of one amorphous patch its own search chose, so a difference from another member can be that of their sites.", "r²SCAN+rVV10": -0.33, "CCSD(T) on a cluster": -0.31, "HSE06-D3(BJ)": -0.28, "rev-vdW-DF2": -0.24, "RPBE": -0.59, "ωB97M-V on a cluster": -0.32}, {"member": "SiMe(NMe₂)₃", "note": "Its own record lists a doubt. It lies at whichever site of one amorphous patch its own search chose, so a difference from another member can be that of their sites.", "r²SCAN+rVV10": -0.59, "HSE06-D3(BJ)": -0.48, "rev-vdW-DF2": -0.48, "RPBE": -0.76}], "agreement": {"margin": 0.03, "all methods but RPBE and CCSD(T) on a cluster and ωB97M-V on a cluster": {"on_each_member's_sign": {"agree": 3, "disagree": 0}, "on_each_pair's_order": {"agree": 3, "disagree": 0}}, "all methods": {"on_each_member's_sign": {"agree": 3, "disagree": 0}, "on_each_pair's_order": {"agree": 2, "disagree": 1}}, "HSE06-D3(BJ) against r²SCAN+rVV10": {"on_each_member's_sign": {"agree": 3, "disagree": 0}, "on_each_pair's_order": {"agree": 3, "disagree": 0}, "mean_difference": 0.0767, "mean_absolute_difference_as_percent_of_the_mean_size": 16.4, "mean_absolute_difference_in_changes_between_members_as_percent_of_their_mean_size": 23.1}, "rev-vdW-DF2 against r²SCAN+rVV10": {"on_each_member's_sign": {"agree": 3, "disagree": 0}, "on_each_pair's_order": {"agree": 3, "disagree": 0}, "mean_difference": 0.0933, "mean_absolute_difference_as_percent_of_the_mean_size": 20.0, "mean_absolute_difference_in_changes_between_members_as_percent_of_their_mean_size": 11.5}, "RPBE against r²SCAN+rVV10": {"on_each_member's_sign": {"agree": 3, "disagree": 0}, "on_each_pair's_order": {"agree": 2, "disagree": 1}, "mean_difference": -0.257, "mean_absolute_difference_as_percent_of_the_mean_size": 55.0, "mean_absolute_difference_in_changes_between_members_as_percent_of_their_mean_size": 65.4}}}]}